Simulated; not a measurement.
{"formula": "CaMnSb3", "space_group": "Pbcm", "property": "Bader charges", "method": {"name": "r²SCAN, with Bader's analysis of the density", "program": "our DFT code", "known_error": "In our tests on over 100 crystals, our DFT code's and VASP's mean charges of an element differed by 0.01 e in the median, and by about 0.3 e at most, in perchlorates, where our DFT code's match a calculation with all the electrons."}, "notes": ["Sites are numbered by element in the order of the structure's list, and are given only where an element's atoms differ by 0.05 e or more.", "A Bader charge is not an oxidation state: in a salt it's usually smaller, and in an alloy it also counts how the atoms share the space.", "Our own script averages the atoms' charges, and gives any maximum of the density on a bond between two like atoms of a non-metal or metalloid to those atoms.", "Electrons between the atoms, as in an electride, count as an atom's unless the density has a maximum there.", "The values leave out spin–orbit coupling.", "The remaining notes are on the crystal's structure and ground state.", "r²SCAN can give a metal moments that are too large, or that the real one lacks, and can choose the wrong order."], "caution": "The crystal's structure or ground state is in some doubt; see the notes after the results.", "structure": {"cell": {"a": 13.436, "b": 6.108, "c": 6.285}, "sites": [["Ca", "4d", 0.1858, 0.0062, 0.25], ["Mn", "4c", 0.5946, 0.25, 0], ["Sb", "4c", 0.9957, 0.25, 0], ["Sb", "4d", 0.2841, 0.4892, 0.25], ["Sb", "4d", 0.4338, 0.1333, 0.25]], "relaxed_in": "r²SCAN", "starting_structure": "a calculated one from the Alexandria database"}, "values": {"mean_charges_e": {"Ca": 1.41, "Mn": 0.61, "Sb": -0.67}, "charges_of_unlike_sites_e": {"Sb1": -0.63, "Sb2": -0.96, "Sb3": -0.43}, "mean_basin_volumes_Å3": {"Ca": 15.0, "Mn": 13.9, "Sb": 33.4}}, "ground_state": {"method": "r²SCAN", "program": "our DFT code", "energy_above_hull_meV_per_atom": 61, "magnetic_order": "antiferromagnetic"}, "notes_on_the_results": {"notes": ["The remaining notes are on the crystal's structure and ground state.", "Against the structure on which the magnetic orders were first compared, the lowest one's relaxation strains the crystal by up to 1.7% and shifts atoms by up to 0.05 Å."]}, "run_times": {"this_property": ["Our DFT code, r²SCAN single point with Bader charges (20 atoms, 180 k-points, spin-polarised): 76 s on 16 vCPUs (AMD EPYC)."]}}